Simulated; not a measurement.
{"formula": "HgCd(CO3)2", "space_group": "C2/c", "property": "effective masses", "method": {"name": "r²SCAN without spin–orbit coupling or phonons, as the bare bands' conductivity masses, averaged over each edge's carriers at 300 K", "program": "The DFT code and BoltzTraP2 26.3.1", "known_error": "In our tests against HSE06 with spin–orbit coupling, r²SCAN's mean masses were 8% off for the electrons of 12 semiconductors and 13% off for the holes of nine, which were mostly too light."}, "notes": ["A carrier's mass is the harmonic mean over directions.", "The distance to the next band is the least at one k-point, among the states within 0.1 eV of the edge.", "Spin–orbit coupling on its heavy atoms can change the masses markedly.", "Coordinates of k are in the reciprocal axes of the conventional cell.", "The remaining notes are on the crystal's structure and ground state.", "The gap of an oxide of Zn, Cd, In or tetravalent Sn in r²SCAN is often half the real one."], "values": {"electron_mass_mₑ": 0.57, "electron_masses_by_direction_mₑ": {"at 6° from [101]": 0.42, "along b": 0.5, "at 21° from [10−1]": 1.1}, "electron_density_of_states_mass_mₑ": 0.6, "effective_density_of_conduction_states_at_300_K_per_cm3": 1.2e+19, "conduction_bottom_at": "Γ", "distance_to_the_next_conduction_band_eV": 1.84, "hole_mass_mₑ": 3.0, "hole_masses_by_direction_mₑ": {"normal to the bc plane": 1.9, "along b": 2.6, "along c": 9.4}, "hole_density_of_states_mass_mₑ": 5.5, "effective_density_of_valence_states_at_300_K_per_cm3": 3.2e+20, "valence_top_at": "near k = (0.18, 1, −0.42)", "distance_to_the_next_valence_band_eV": 0.0}, "structure": {"cell": {"a": 8.093, "b": 9.863, "c": 6.301, "beta": 105.44}, "sites": [["Hg", "4e", 0, 0.1183, 0.25], ["Cd", "4e", 0, 0.6015, 0.25], ["C", "8f", 0.2506, 0.3526, 0.2479], ["O", "8f", 0.1208, 0.4131, 0.1226], ["O", "8f", 0.1272, 0.0797, 0.6279], ["O", "8f", 0.2426, 0.279, 0.749]], "relaxed_in": "r²SCAN", "starting_structure": "a calculated one from the Alexandria database"}, "ground_state": {"method": "r²SCAN", "program": "dft", "energy_above_hull_meV_per_atom": 26, "magnetic_order": "none"}, "run_times": {"this_property": ["r²SCAN single point with band energies, 5 runs (20 atoms, 40 k-points): from 13 s (bands at 78 k-points) to 26 s (bands at 265 k-points) on 16 vCPUs (Intel Xeon), summing to 1.8 min.", "r²SCAN single point with band energies (20 atoms, 40 k-points, bands at 1 k-point): 15 s on 4 vCPUs (Intel Xeon).", "BoltzTraP2, band interpolation and Boltzmann transport (20 atoms, 4 bands, 605 irreducible k-points): 5 s on 4 vCPUs (AMD EPYC).", "Together these used 30 vCPU-minutes."]}}